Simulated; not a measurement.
{"formula": "LaSn3", "space_group": "Pm-3m", "property": "surface energy and work function", "of": {"face": "(1 1 0)", "termination": "half a plane of Sn, with LaSn at 1.70 Å beneath it as cut"}, "method": {"name": "r²SCAN on a slab", "program": "dft", "known_error": "In our r²SCAN tests, work functions were 0.2 eV too low on average and up to 0.7 (37 faces of 16 crystals), and five elements' mean surface energies within 21% of measurement; compounds' are untested."}, "notes": ["The surface stress is rough: in our test on one face of a metal, it went from 0.8 to 1.9 N/m with the mesh and the thickness.", "The cut leaves half of one plane on each side, and a face that ends in a whole plane can have very different values.", "The cut breaks 18.4 La–Sn (3.39 Å) and 18.4 Sn–Sn (3.39 Å) bonds per nm², for the two new faces together.", "The slab is bare and stoichiometric. A learned potential (PET-OMat) chose its cut and starting positions, from which r²SCAN relaxed it. A reconstruction may have been missed, and no other thickness was tried.", "The values leave out spin–orbit coupling.", "The remaining notes are on the crystal's structure and ground state.", "r²SCAN puts grey tin, the reference for Sn, about 0.1 eV per atom too far below white tin, the metal (against the real difference in Mehl et al., arXiv:2010.07168). So a metal's formation energy can be about 0.1 eV too high for each Sn atom, as our fit to measured intermetallics also finds, with a wide scatter. That changes its energy above the hull only where elemental Sn is a competing phase."], "values": {"surface_energy_J_per_m2": 0.65, "work_function_eV": 3.85, "tensile_surface_stress_averaged_over_directions_N_per_m": 0.5, "outer_atoms_move_out_from_slab_middle_A": {"Sn": -0.21}}, "structure": {"cell": {"a": 4.801}, "sites": [["La", "1a", 0, 0, 0], ["Sn", "3c", 0, 0.5, 0.5]], "relaxed_in": "r²SCAN", "starting_structure": "a measured one from the Crystallography Open Database", "slab": {"atoms": 40, "thickness_A": 17.0, "surface_cell": {"a": 6.79, "b": 9.6, "gamma": 90.0}}}, "ground_state": {"method": "r²SCAN", "program": "dft", "energy_above_hull_meV_per_atom": 3, "magnetic_order": "none"}, "notes_on_the_results": {"notes": ["Another cut of this face gives 0.64 J/m², as the mean of its two sides."]}, "run_times": {"this_property": ["The learned potential PET-OMat, first guess at the structure, which DFT may not use (4 atoms): 7 s on 4 vCPUs (AMD EPYC).", "The learned potential PET-OMat, screening and relaxations of candidate slabs, 3 runs (at most 112 atoms): from 15 s (1 face) to 42 s (9 faces) on 16 vCPUs (AMD EPYC), summing to 77 s.", "r²SCAN relaxation in a fixed cell, 5 runs (cell with vacuum): from 18 s (12 atoms, 64 k-points, 5 steps) to 91 s (40 atoms, 24 k-points, 5 steps) on 16 vCPUs (AMD EPYC), summing to 4.1 min.", "r²SCAN single point, 4 runs (cell with vacuum): from 18 s (24 atoms, 64 k-points) to 73 s (24 atoms, 72 k-points) on 16 vCPUs (AMD EPYC), summing to 3.2 min.", "r²SCAN single point, 6 runs: from 17 s (4 atoms, 1,536 k-points) to 74 s (8 atoms, 960 k-points) on 4 vCPUs (AMD EPYC), summing to 4.4 min.", "Together these used 2.6 vCPU-hours.", "These runs were for 5 cuts of its faces together."]}}